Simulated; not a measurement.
{"formula": "Sc2Ni3Pt3", "space_group": "Pmmm", "property": "plasma frequency and Fermi velocity", "method": {"name": "r²SCAN", "program": "The DFT code and BoltzTraP2 26.3.1", "known_error": "In our tests on 28 metals, its plasma frequencies missed the measured ones by 13% in the median and were mostly too high, most of all in the magnets Fe and FeSn, at 1.7 and 2.6 times the measured."}, "notes": ["BoltzTraP2 interpolated the bands from 2047 irreducible k-points. The sums over the Fermi surface are at 300 K, without spin–orbit coupling. The plasma frequency is Drude's, unscreened. All electrons are taken to have one mean free path λ, which isn't calculated. Correlations that make electrons heavier are left out.", "These are the figures of the magnetic order that is given, and can change much with that order.", "The remaining notes are on the crystal's structure and ground state.", "r²SCAN can give a metal moments that are too large, or that the real one lacks, and can choose the wrong order."], "structure": {"cell": {"a": 3.869, "b": 3.881, "c": 7.576}, "sites": [["Sc", "2q", 0, 0, 0.2457], ["Ni", "1b", 0.5, 0, 0], ["Ni", "2t", 0.5, 0.5, 0.244], ["Pt", "1d", 0.5, 0, 0.5], ["Pt", "1e", 0, 0.5, 0], ["Pt", "1g", 0, 0.5, 0.5]], "relaxed_in": "r²SCAN", "starting_structure": "a calculated one from the Alexandria database"}, "values": {"plasma_frequency_eV": 3.98, "rms_fermi_velocity_1e5_m_per_s": 4.0, "resistivity_times_mean_free_path_1e-16_ohm_m2": 15.1, "lowest_plasma_frequency_eV": 3.3, "highest_plasma_frequency_eV": 4.37, "resistivity_times_mean_free_path_along_best_axis_1e-16_ohm_m2": 12.8, "resistivity_times_mean_free_path_along_worst_axis_1e-16_ohm_m2": 20.1, "spin_polarisation_of_current_percent": -7}, "ground_state": {"method": "r²SCAN", "program": "dft", "energy_above_hull_meV_per_atom": 9, "magnetic_order": "ferromagnetic"}, "notes_on_the_results": {"notes": ["The plasma frequency is 4.37 eV along a, 4.19 along b and 3.30 along c, with a root mean square of 3.98.", "The resistivity times λ is 12.8 × 10⁻¹⁶ Ω m² along a, 14.3 along b and 20.1 along c, with a harmonic mean of 15.1.", "The mean plasma frequency is 2.71 eV for the majority spin and 2.91 eV for the minority spin, which add in squares. In these sums the two spins have 0.08 and 0.46 states per eV and atom, with root-mean-square velocities of 7.00 and 3.18 × 10⁵ m/s. With one relaxation time, the current's spin polarisation is 7%, in favour of the minority spin.", "The remaining notes are on the crystal's structure and ground state.", "Another structure of this formula, one built by analogy with a form of Sc₂Rh₃Pt₃, in space group Pmmm too but with its atoms arranged differently, lies 6 meV per atom below the crystal."]}, "run_times": {"this_property": ["r²SCAN single point with band energies, 11 runs (8 atoms, 800 k-points, spin-polarised): from 12 s (bands at 125 k-points) to 31 s (bands at 320 k-points) on 16 vCPUs (AMD EPYC), summing to 4.0 min.", "BoltzTraP2, band interpolation and Boltzmann transport, 4 runs (8 atoms): from 11 s (11 bands, 125 irreducible k-points) to 42 s (13 bands, 2,047 irreducible k-points) on 4 vCPUs (AMD EPYC), summing to 93 s.", "Together these used 70 vCPU-minutes."]}}